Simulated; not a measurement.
{"formula": "Pr8B7Cl7", "space_group": "P-1", "property": "plasma frequency and Fermi velocity", "method": {"name": "r²SCAN", "program": "Our DFT code and BoltzTraP2 26.3.1", "known_error": "In our tests on 28 metals, its plasma frequencies missed the measured ones by 13% in the median and were mostly too high, most of all in the magnets Fe and FeSn, at 1.7 and 2.6 times the measured."}, "notes": ["BoltzTraP2 interpolated the bands from 7142 irreducible k-points. The sums over the Fermi surface are at 300 K, without spin–orbit coupling. The plasma frequency is Drude's, unscreened. All electrons are taken to have one mean free path λ, which isn't calculated. Correlations that make electrons heavier are left out.", "The remaining notes are on the crystal's structure and ground state.", "Pr is calculated as trivalent, with its 4f electrons held in the core, so their moment and levels are left out. Its PAW file is pslibrary's, regenerated with an added f projector that was set by agreement with VASP."], "caution": "Some of these results are doubtful; see the notes after them.", "values": {"plasma_frequency_eV": 0.97, "rms_fermi_velocity_1e5_m_per_s": 1.8, "resistivity_times_mean_free_path_1e-16_ohm_m2": 103, "lowest_plasma_frequency_eV": 0.44, "highest_plasma_frequency_eV": 1.3, "resistivity_times_mean_free_path_along_best_axis_1e-16_ohm_m2": 62.3, "resistivity_times_mean_free_path_along_worst_axis_1e-16_ohm_m2": 386}, "structure": {"cell": {"a": 7.79, "b": 9.173, "c": 14.366, "alpha": 81.87, "beta": 82.15, "gamma": 64.87}, "sites": [["Pr", "2i", 0.0049, 0.2816, 0.4166], ["Pr", "2i", 0.1113, 0.2949, 0.9682], ["Pr", "2i", 0.1427, 0.8403, 0.7999], ["Pr", "2i", 0.157, 0.5811, 0.2571], ["Pr", "2i", 0.3676, 0.4184, 0.7442], ["Pr", "2i", 0.3825, 0.16, 0.2001], ["Pr", "2i", 0.3816, 0.72, 0.0341], ["Pr", "2i", 0.4916, 0.7308, 0.5749], ["B", "2i", 0.0055, 0.3719, 0.2327], ["B", "2i", 0.0972, 0.5778, 0.874], ["B", "2i", 0.1114, 0.4228, 0.1262], ["B", "2i", 0.2912, 0.4623, 0.068], ["B", "2i", 0.2875, 0.538, 0.9321], ["B", "2i", 0.4916, 0.6435, 0.7475], ["B", "2i", 0.4937, 0.579, 0.8673], ["Cl", "1a", 0, 0, 0], ["Cl", "1d", 0.5, 0, 0], ["Cl", "2i", 0.1082, 0.9739, 0.6031], ["Cl", "2i", 0.1718, 0.3594, 0.5704], ["Cl", "2i", 0.2355, 0.1338, 0.7915], ["Cl", "2i", 0.2564, 0.8805, 0.2116], ["Cl", "2i", 0.3212, 0.6332, 0.432], ["Cl", "2i", 0.3838, 0.0246, 0.3971]], "relaxed_in": "r²SCAN", "starting_structure": "a measured one from the Crystallography Open Database"}, "ground_state": {"method": "r²SCAN", "program": "our DFT code", "energy_above_hull_meV_per_atom": 0, "magnetic_order_without_4f_moments": "none"}, "notes_on_the_results": {"notes": ["The plasma frequency is 1.30 eV at 12° from a, 0.96 at 5° from c and 0.44 at 3° from the normal to the ac plane, with a root mean square of 0.97. On their own k-mesh, these sums have 0.23 states per eV and atom at the Fermi level.", "The resistivity times λ is 62.3 × 10⁻¹⁶ Ω m² at 16° from a, 95.5 at 9° from c and 386 at 3° from the normal to the ac plane, with a harmonic mean of 103.", "In this method it has few carriers, whose number rests on a slight overlap of the bands, so these figures are only rough."]}, "run_times": {"this_property": ["Our DFT code, r²SCAN single point with band energies, 18 runs (44 atoms, 60 k-points): from 49 s (bands at 46 k-points) to 8.0 min (bands at 1,191 k-points) on 16 vCPUs (AMD EPYC), summing to 74 min.", "BoltzTraP2, band interpolation and Boltzmann transport, 5 runs (44 atoms, 9 bands): from 2 s (46 irreducible k-points) to 35 s (2,642 irreducible k-points) on 4 vCPUs (AMD EPYC), summing to 46 s.", "BoltzTraP2, band interpolation and Boltzmann transport (44 atoms, 9 bands, 7,142 irreducible k-points): 2.4 min on 32 vCPUs (AMD EPYC).", "Together these used 21 vCPU-hours."]}}